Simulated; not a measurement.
{"formula": "ZrGeO4", "space_group": "I4_1/a", "property": "point defect", "of": {"defect": "Al on Ge's site"}, "method": {"name": "r²SCAN supercell at one k-point, searched from several starting structures in PBEsol, relaxed in VASP, given its energies by single points in our DFT code, corrected for its size, and set against HSE06's band edges", "program": "VASP 6.6.1 for the supercells' structures, with our DFT code for their energies, our DFT code for the band edges and the permittivity, and pydefect 0.10.1 for the correction", "known_error": "Twenty-four acceptors' levels were 0.26 eV from measured ones on average, and mostly too deep, and localised holes were up to 0.8 eV too deep; formation energies were 0.5 eV off for Schottky and Frenkel pairs, nearly all in halides, and a like calculation of neutral oxygen vacancies was 0.8 eV off. All those tests but the oxygen vacancies' had VASP's energies for the supercells, and not our DFT code's. The cells weren't relaxed again in our DFT code, which would usually change the energies only slightly. A capture's relaxation and emission peak are more sensitive to that."}, "notes": ["Charges from +3 to −1 were calculated, in a supercell of 96 atoms whose images lie 9.7 Å apart. There, at one mean-value k-point, away from Γ, VASP relaxed 14 defect structures with PBEsol, and then, with r²SCAN, the best at each charge that the defect held. A relaxation stops, often at its first step in the second functional, once it is predicted to gain under 4 meV more in the first or 8 meV in the second, and that gain is counted. One that runs out of steps may have up to 50 meV left. The size correction (after Kumagai and Oba) uses a static permittivity of 14.5 to 18.4 by axis.", "The remaining notes are on the crystal's structure and ground state.", "The gap in r²SCAN is typically 20 to 30% too narrow, by our tests."], "caution": "Some of these results are doubtful; see the notes after them.", "values": {"host_band_gap_eV": 5.78, "stable_charges": null, "transition_levels": [{"charges": "+2/0", "above_valence_band_eV": null, "below_conduction_band_eV": null}, {"charges": "0/-1", "above_valence_band_eV": null, "below_conduction_band_eV": null}], "formation_energy_with_fermi_level_at_valence_band_top_eV": {"+2": null, "+1": null, "0": 1.95, "-1": 2.99}, "formation_energy_with_fermi_level_in_mid_gap_eV": 0.1, "growth_for_these_energies": {"favours_the_defect": "most", "chemical_potentials_from_elements_at_0_K_eV": {"Al": -6.62, "Ge": -3.38}, "in_equilibrium_with": ["O₂ gas at 1000 K and 1 bar", "solid Al₂O₃ from the Materials Project", "solid ZrO₂ from the Materials Project"]}, "unpaired_electrons": {"+2": null, "0": 1, "-1": 0}, "capture_of_a_carrier": {"charge_before": 0, "captures": "electron", "zero_phonon_line_eV": 4.74, "relaxation_energy_eV": 1.15, "mean_phonon_energy_meV": 57, "huang_rhys_factor": 20.1, "classical_barrier_to_nonradiative_capture_eV": 2.8, "emission_peak_if_radiative_eV": 3.59, "emission_width_at_300_K_eV": 0.67}}, "structure": {"origin_choice": 2, "cell": {"a": 4.872, "c": 10.595}, "sites": [["Zr", "4a", 0, 0.25, 0.125], ["Ge", "4b", 0, 0.25, 0.625], ["O", "16f", 0.172, 0.0166, 0.2935]], "relaxed_in": "r²SCAN", "starting_structure": "a measured one from the Crystallography Open Database"}, "ground_state": {"method": "r²SCAN", "program": "our DFT code", "energy_above_hull_meV_per_atom": 0, "magnetic_order": "none"}, "notes_on_the_results": {"notes": ["Aligned by the mean electrostatic potential, HSE06's valence-band top lies 0.79 eV below r²SCAN's, and its conduction-band bottom 0.38 eV above r²SCAN's, whose gap is 4.60 eV with the supercell's settings. Unless it is said below, a deep level stays put while those edges move, so its depth changes by that edge's shift.", "The formation energies and levels are from single points in our DFT code with r²SCAN, at the same k-point, on the structures that VASP relaxed: the perfect cell's and the defect's at charges of +3, +2, +1, 0 and −1, and also as the trapped hole distorts it. The elements' energies are our DFT code's too, as the chemical potentials are. The structures, the spins, the orbitals that decide which states count and the relaxation that follows a capture are VASP's. So are r²SCAN's own gap and band edges above, and the energy by which the perfect crystal traps a carrier, which therefore compares only roughly with the energies here.", "The level (+2/0) isn't settled, since if the localised hole comes out too deep, it comes out too near the valence band. At the level (0/−1) the hole is localised on a single O (one with 1 Al and 2 Zr neighbours). Its energy is taken from the orbital that it empties, in the distorted cell with that orbital filled, since r²SCAN would spread it out, and moves with the valence-band top from r²SCAN to HSE06.", "At a charge of −1, it has 4 O at 1.79 Å, where Ge had 4 O at 1.77 Å. At a charge of +2, with one unpaired electron and 36% of the atoms' spin on three O, it has 5 O at 1.75 to 2.03 Å, where Ge had 4 O at 1.77 Å, and lies 0.5 Å off the site, and one O atom has moved 1.1 Å off its site. At a charge of 0 the defect has the localised hole. 72% of its orbital is on one O. The O's bond to Al, of 1.79 Å, lengthens by 0.08 Å, and its 2 bonds to Zr, of 2.09 to 2.23 Å, lengthen by between 0.13 and 0.16 Å.", "At a charge of 0 the defect can capture an electron from the conduction-band bottom, which frees 4.74 eV. The atoms then move, by 2.1 amu^½ Å in mass-weighted distance, and give 1.15 eV to phonons, so the emission peaks at 3.59 eV. Of that relaxation, 0.31 eV is the correction for the cell's size, mostly for the ions' polarisation beyond it. The motion and its forces are only those within the cell. By the forces that set off that motion, the phonons' mean energy is 57 meV, and so the Huang–Rhys factor is 20. That makes the band 0.60 eV wide at half its height in the cold, and 0.67 eV at 300 K. The two states' parabolas cross 2.8 eV up, which is the classical barrier to capture without light. Any error in HSE06's gap passes into these energies. Stiff modes rule the phonons' mean energy, so the Huang–Rhys factor is a lower bound. The electron is taken from its band's edge, though by this method it first traps itself in this crystal, by perhaps 0.26 eV, which would lower the zero-phonon line by as much. In our tests in GaN, this method's emission peaks were 0.15 to 0.9 eV too low.", "This method gives each carrier all of its band edge's move from r²SCAN to HSE06, or none of it, though a carrier may really take a part. Carriers that several atoms near the defect share are given none, which may leave the calculated state too low at a charge of +2. Carriers in a wide orbital are given all of it, which raises the calculated state by 1.6 eV at a charge of +3, and may be too much. So the energy at a charge of +3 or +2 turns on that, and isn't settled. That leaves the list of stable charges and the level (+2/0) unsettled.", "By this method a hole also traps itself in the perfect crystal, by 0.47 eV, so no more than the rest of its depth binds it to the defect.", "O₂ is taken as no richer than at 1000 K and 1 bar, and all else is at 0 K. With the Fermi level less than 2.79 eV below the conduction-band bottom its energy is below zero, so it would form until it had pushed the Fermi level back.", "By this method, the last hole at a charge of +2 is bound hardly more deeply, if at all, than one that traps itself in the perfect crystal, which gains 0.47 eV with its self-interaction avoided. So it may belong or pass to the host, and that charge may not be stable. Only the nearest neighbours are listed, so longer bonds may be left out. HSE06 often makes so wide a gap too narrow, by a few tenths of an eV or, in the widest, by over 2 eV, so levels may lie further from one edge or both than is given, and one just inside the true gap may be missed. The edges' error also passes into the formation energies of charged states, and of those with a shallow or localised carrier.", "With two or more holes, this defect may have a lower structure than the search found, since two O atoms can then bond, and not every pair was tried. So the values that this is likeliest to change aren't given, and the others are for the structures that were found."]}, "run_times": {"this_property": ["Our DFT code, r²SCAN single point, 8 runs: from 4 s (12 atoms, 75 k-points) to 98 s (96 atoms, 1 k-point, spin-polarised) on 4 vCPUs (Intel Xeon), summing to 6.8 min.", "Our DFT code, HSE06 single point with band energies (12 atoms, 4×4×4 k-mesh, bands at 4 k-points): 38 s on 16 vCPUs (AMD EPYC).", "Our DFT code, r²SCAN single point with band energies, 2 runs (12 atoms, 147 k-points): 6 s (bands at 18 k-points) and 8 s (bands at 4 k-points) on 4 vCPUs.", "Our DFT code, r²SCAN DFPT Γ-point phonons, permittivity and Born charges with their ground state (12 atoms, 75 k-points, further k-points of its own for the field's response): 14 s on 16 vCPUs (AMD EPYC).", "pydefect, finite-size charge corrections, 20 runs: 2 to 6 s each on 4 vCPUs, summing to 48 s.", "Its runs, timed or not, include those on the perfect crystal, and any on an element, but not those behind its hull of competing phases."]}}